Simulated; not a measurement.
{"formula": "Ag3Co(CN)6", "space_group": "P-31m", "property": "orbital make-up of the electronic states", "method": {"name": "r²SCAN, with Löwdin's projections of the states", "program": "our DFT code", "known_error": "In our tests on 61 crystals, our DFT code and VASP agreed within 0.05 eV on a centre and 1 point on a share nine times in ten, but another choice of orbitals often changes a share by 10 to 60% of itself, and typically moves a centre by 0.1 eV, or by 0.3 for an early metal's d and 0.7 for a metal's p."}, "notes": ["Our DFT code projects the states on free atoms' orbitals, made orthogonal by Löwdin's method, and our own script averages over energy, so counts and shares are approximate.", "A shell's centre is the mean energy of the middle 80% of its filled states, over all its element's atoms, and its marks are the means around their 10% and 90% points. Its count includes its share of the bonds, so a formally empty shell has one too.", "What a shell has below the lowest energy that is counted, as in the 2s bands of N, O and F, is left out, so its count can be short.", "Energies are from the valence-band top, and states are counted down to −12 eV. A shell may have gaps between its marks, so its centre is a mean and needn't be a level. Weight in a distant band can pull a mark far out, and the centre too.", "The shares of the highest filled and the lowest empty state are means over any states that are degenerate with them. Those within 0.3 eV can differ, since a flatter band nearby can outweigh that state.", "The remaining notes are on the crystal's structure and ground state.", "The gap in r²SCAN is typically 20 to 30% too narrow, by our tests."], "caution": "Some of these results are doubtful; see the notes after them.", "structure": {"cell": {"a": 6.658, "c": 7.411}, "sites": [["Ag", "3f", 0.5, 0, 0], ["Co", "1b", 0, 0, 0.5], ["C", "6k", 0.2218, 0, 0.3462], ["N", "6k", 0.3455, 0, 0.2366]], "relaxed_in": "r²SCAN", "starting_structure": "a calculated one from the Materials Project"}, "values": {"filled_shells": {"Ag 4d": {"electrons_per_atom": 9.7, "centre_eV": -2.24, "lower_mark_eV": -4.3, "upper_mark_eV": -0.9}, "Co 3d": {"electrons_per_atom": 7.6, "centre_eV": -2.6, "lower_mark_eV": -5.5, "upper_mark_eV": -0.8}, "C 2p": {"electrons_per_atom": 2.4, "centre_eV": -3.75, "lower_mark_eV": -6.6, "upper_mark_eV": -1.5}, "N 2p": {"electrons_per_atom": 3.7, "centre_eV": -3.64, "lower_mark_eV": -7.1, "upper_mark_eV": -1.3}}, "shares_within_0.3_eV_of_the_valence_band_top_percent": {"Ag 4d": 61, "N 2p": 13, "C 2p": 3, "Co 3d": 2, "the rest": 21}, "shares_within_0.3_eV_of_the_conduction_band_bottom_percent": {"Co 3d": 36, "C 2p": 12, "N 2p": 2, "Ag 4d": 1, "the rest": 48}, "shares_of_the_highest_filled_state_percent": {"Ag 4d": 62, "N 2p": 14, "C 2p": 3, "the rest": 21}, "shares_of_the_lowest_empty_state_percent": {"Co 3d": 36, "C 2p": 11, "Ag 4d": 3, "N 2p": 1, "the rest": 49}}, "ground_state": {"method": "r²SCAN", "program": "our DFT code", "energy_above_hull_meV_per_atom": 370, "magnetic_order": "none"}, "notes_on_the_results": {"notes": ["The rest of the states lies in shells that aren't named, such as most elements' outer s, or in no orbital, as between the atoms. At the conduction-band bottom it is so large that the named shells are a poor description. Most metals' empty p shells aren't projected on, so their neighbours' counts and shares take in part of that weight.", "The remaining notes are on the crystal's structure and ground state.", "The crystal's relaxation moved far from the starting structure."]}, "run_times": {"this_property": ["Our DFT code, r²SCAN single point with density of states (16 atoms, 100 k-points, 800-point k-mesh for the density of states): 16 s on 16 vCPUs (AMD EPYC)."]}}